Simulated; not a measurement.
{"formula": "Ba2BiFeS5", "space_group": "Pnma", "property": "a calculation that gave no result", "of": "sound speeds, the Debye temperature, and rough estimates of the thermal conductivity", "method": {"name": "Christoffel's equation for sound, starting from the crystal as relaxed in r²SCAN", "program": "VASP 6.6.1", "in_general": "The elastic constants, from strained cells in the ground state's own method, give the speeds and the Debye temperature. Cahill's model gives the conductivity of a glass, and Slack's formula a rough one for the crystal, with no scattering calculated and the anharmonicity guessed from Poisson's ratio. In our test on 51 measured crystals, with r²SCAN's elastic constants, Slack's was typically off by a factor of 2.6, either way. The ground state's own program gives the stresses. Our own scripts fit the elastic constants to them, and apply the published formulas."}, "notes": ["Its times may leave out other runs that it had begun."], "structure": {"cell": {"a": 12.204, "b": 8.914, "c": 8.983}, "sites": [["Ba", "8d", 0.1769, 0.0086, 0.1159], ["Bi", "4c", 0.484, 0.25, 0.9678], ["Fe", "4c", 0.4043, 0.25, 0.3249], ["S", "4c", 0.0038, 0.25, 0.9708], ["S", "4c", 0.2258, 0.25, 0.381], ["S", "4c", 0.2873, 0.25, 0.8722], ["S", "8d", 0.0556, 0.5469, 0.6805]], "relaxed_in": "r²SCAN", "starting_structure": "a measured one from the Crystallography Open Database"}, "notes_on_the_results": {"notes": ["It was stopped before it finished."]}, "run_times": {"this_calculation": ["The learned potential PET-OMat, finite-difference Hessian to precondition DFT's relaxation, 9 runs (72 atoms): 19 to 28 s each on 4 vCPUs (AMD EPYC), summing to 3.5 min.", "VASP, r²SCAN relaxation in a fixed cell, unfinished (72 atoms, 12 k-points, spin-polarised): 5.0 h on 32 vCPUs (Intel Xeon).", "VASP, r²SCAN relaxation in a fixed cell, 6 runs (72 atoms, 12 k-points, spin-polarised): from 5.1 h (5 steps) to 7.9 h (6 steps) on 32 vCPUs, summing to 40 h.", "Together these used 1440 vCPU-hours."]}}